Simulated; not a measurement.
{"formula": "CaPdSi3", "space_group": "I4mm", "property": "electric field gradients and quadrupole couplings", "method": {"name": "r²SCAN", "program": "our DFT code", "known_error": "In our tests on 74 crystals, 83 quadrupole couplings of various elements lay typically 10% from the measured ones, and within 25% four times in five, though small ones can be far off."}, "notes": ["The gradients are for atoms at rest. Vzz is the tensor's principal value of largest size. A coupling is the size of eQVzz/h, for the isotope's tabulated quadrupole moment Q (Stone, IAEA, INDC(NDS)-0833, 2021). A site's number counts its element's sites in the structure's order.", "The gradient at Pd is what is left of large parts that cancel. In our repeats of gradients over 0.3 × 10²¹ V/m² that passed our other checks, our DFT code's and VASP's sizes differed by over a quarter at 3 of 36 sites of Pd and 12 of 55 of Pt."], "caution": "Some of these results are doubtful; see the notes after them.", "structure": {"cell": {"a": 4.197, "c": 9.989}, "sites": [["Ca", "2a", 0, 0, 0], ["Pd", "2a", 0, 0, 0.3622], ["Si", "2a", 0, 0, 0.6029], ["Si", "4b", 0, 0.5, 0.2419]], "relaxed_in": "r²SCAN", "starting_structure": "a calculated one from the Alexandria database"}, "values": {"sites": {"Ca": {"Vzz_1e21_V_per_m2": 1.28, "asymmetry": 0.0, "Vzz_axis": "along c", "isotope": "43Ca", "quadrupole_coupling_size_MHz": 1.26, "highest_NQR_line_MHz": 0.271}, "Pd": {"Vzz_1e21_V_per_m2": -3.99, "asymmetry": 0.0, "isotope": "105Pd", "quadrupole_coupling_size_MHz": 63.6, "highest_NQR_line_MHz": 19.1}, "Si1": {"Vzz_1e21_V_per_m2": -3.43, "asymmetry": 0.0}, "Si2": {"Vzz_1e21_V_per_m2": 3.73, "asymmetry": 0.76}}}, "ground_state": {"method": "r²SCAN", "program": "our DFT code", "energy_above_hull_meV_per_atom": 45, "magnetic_order": "none"}, "notes_on_the_results": {"notes": ["At Pd, Si1 and Si2, a coarser mesh of k-points may change the gradient by up to a quarter, or by 0.04 × 10²¹ V/m² where it is small."]}, "run_times": {"this_property": ["Our DFT code, r²SCAN single point with electric field gradients, 2 runs (5 atoms): 14 s (2,025 k-points) and 28 s (4,500 k-points) on 4 vCPUs (AMD EPYC)."]}}